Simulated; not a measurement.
{"formula": "Rb11O5Br", "space_group": "C2/m", "property": "effective masses", "method": {"name": "r²SCAN+rVV10 without spin–orbit coupling or phonons, as the bare bands' conductivity masses, averaged over each edge's carriers at 300 K", "program": "The DFT code and BoltzTraP2 26.3.1"}, "notes": ["A carrier's mass is the harmonic mean over directions.", "The distance to the next band is the least at one k-point, among the states within 0.1 eV of the edge.", "Values are capped at 50 mₑ. A heavier mass is only rough, and the interpolation's noise can make it far too light.", "Coordinates of k are in the reciprocal axes of the conventional cell."], "caution": "Some of these results are doubtful; see the notes after them.", "values": {"electron_mass_mₑ": 0.45, "electron_masses_by_direction_mₑ": {"at 12° from the normal to the ab plane": 0.36, "along b": 0.46, "at 12° from a": 0.6}, "electron_density_of_states_mass_mₑ": 0.44, "effective_density_of_conduction_states_at_300_K_per_cm3": 7.4e+18, "conduction_bottom_at": "Γ", "distance_to_the_next_conduction_band_eV": 1.82, "hole_mass_mₑ": 2.7, "hole_masses_by_direction_mₑ": {"along a": 1.2, "along b": 3.9, "normal to the ab plane": "over 50"}, "hole_density_of_states_mass_mₑ": 4.9, "effective_density_of_valence_states_at_300_K_per_cm3": 2.7e+20, "valence_top_at": "zone-boundary point k = (1, 0, −0.5)", "distance_to_the_next_valence_band_eV": 0.02}, "structure": {"cell": {"a": 10.98, "b": 12.835, "c": 7.219, "beta": 111.63}, "sites": [["Rb", "2a", 0, 0, 0], ["Rb", "4i", 0.3211, 0, 0.1466], ["Rb", "8j", 0.0814, 0.2269, 0.8153], ["Rb", "8j", 0.1996, 0.3716, 0.4333], ["O", "2d", 0, 0.5, 0.5], ["O", "8j", 0.1835, 0.1814, 0.1969], ["Br", "2c", 0, 0, 0.5]], "relaxed_in": "r²SCAN+rVV10", "starting_structure": "a calculated one from the Alexandria database"}, "ground_state": {"method": "r²SCAN+rVV10", "program": "dft", "energy_above_hull_meV_per_atom": 73, "magnetic_order": "none"}, "notes_on_the_results": {"notes": ["Holes, whose edge lies at the zone-boundary point k = (1, 0, −0.5): 1.18 mₑ along a, 3.89 along b and 99 normal to the ab plane, with a harmonic mean of 2.70. Their density-of-states mass, with all bands and valleys, is 4.87 mₑ. At the edge's own wavevector, the next band lies 0.13 eV lower. Among the states within 0.1 eV of the edge, that vertical distance falls to about 0.02 eV.", "The gap of these bands, 0.72 eV, is well under HSE06's with spin–orbit coupling, 1.58, so their edges may be other states than the real ones, or have other shapes.", "The remaining notes are on the crystal's structure and ground state.", "The crystal's relaxation moved far from the starting structure.", "At its size, the gap in r²SCAN+rVV10 is typically 20 to 40% too narrow, by our tests, and can be under half the real one."], "on_the_method": {"known_error": "These bands' gap is far from HSE06's, which our tests don't cover, and a light band's mass can then be off by a factor of two or more."}}, "run_times": {"this_property": ["r²SCAN+rVV10 single point with band energies, 6 runs (17 atoms, 60 k-points): from 13 s (bands at 39 k-points) to 51 s (bands at 320 k-points) on 16 vCPUs (Intel Xeon), summing to 3.2 min.", "BoltzTraP2, band interpolation and Boltzmann transport (17 atoms, 11 bands, 574 irreducible k-points): 19 s on 4 vCPUs (Intel Xeon).", "Together these used 53 vCPU-minutes."]}}